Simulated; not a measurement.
{"formula": "Na2Zn(SeO4)2·2H2O", "space_group": "P-1", "property": "band gap", "method": {"name": "HSE06, without phonons or spin–orbit coupling, but for the values that name the coupling", "program": "dft"}, "notes": ["Coordinates of k are in the reciprocal axes of the conventional cell."], "structure": {"cell": {"a": 5.543, "b": 5.935, "c": 7.137, "alpha": 108.23, "beta": 98.67, "gamma": 107.84}, "sites": [["Na", "2i", 0.3435, 0.7195, 0.25], ["Zn", "1a", 0, 0, 0], ["H", "2i", 0.0805, 0.1536, 0.7026], ["H", "2i", 0.1407, 0.124, 0.3893], ["Se", "2i", 0.3291, 0.6639, 0.7597], ["O", "2i", 0.0713, 0.9599, 0.271], ["O", "2i", 0.0819, 0.6595, 0.8664], ["O", "2i", 0.2847, 0.3635, 0.6277], ["O", "2i", 0.3486, 0.8297, 0.6155], ["O", "2i", 0.3994, 0.229, 0.0509]], "relaxed_in": "r²SCAN", "starting_structure": "a measured one from the Crystallography Open Database"}, "values": {"band_gap_eV": 5.45, "gap_type": "indirect", "valence_top_at": "zone-boundary point k = (0, 0.5, −0.5)", "conduction_bottom_at": "Γ", "least_direct_gap_eV": 5.63, "least_direct_gap_at": "Γ", "band_gap_with_spin_orbit_eV": 5.45}, "ground_state": {"method": "r²SCAN", "program": "dft", "energy_above_hull_meV_per_atom": 0, "band_gap_eV": 4.1, "magnetic_order": "none"}, "notes_on_the_results": {"notes": ["Spin–orbit coupling doesn't change the gap in r²SCAN on this structure, and so is taken not to change HSE06's."], "on_the_method": {"known_error": "In our tests on crystals other than halides to which it gave 4 to 6 eV, HSE06 missed 14 measured band gaps by 0.4 eV on average, nearly always too narrow, and 28 edges of absorption by as much, either way."}}, "run_times": {"this_property": ["HSE06 single point with band energies (19 atoms, 36 k-points, bands at 7 k-points): 19 s on 16 vCPUs (AMD EPYC).", "r²SCAN+SOC single point with band energies (19 atoms, 48 k-points, with a search for the band edges over many further k-points): 18 s on 16 vCPUs (AMD EPYC).", "Together these used 9.9 vCPU-minutes.", "Of these, the runs added for a study of the band edges with spin–orbit coupling (methods run: r²SCAN+SOC) used 4.8 vCPU-minutes.", "A calculation may also rest on runs that weren't added for it."]}}